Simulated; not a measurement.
{"formula": "Ca2MgPtO6", "space_group": "P2_1/c", "property": "Bader charges", "method": {"name": "r²SCAN, with Bader's analysis of the density", "program": "our DFT code", "known_error": "In our tests on over 100 crystals, our DFT code's and VASP's mean charges of an element differed by 0.01 e in the median, and by about 0.3 e at most, in perchlorates, where our DFT code's match a calculation with all the electrons."}, "notes": ["A Bader charge is not an oxidation state: in a salt it's usually smaller, and in an alloy it also counts how the atoms share the space.", "Our own script averages the atoms' charges, and gives any maximum of the density on a bond between two like atoms of a non-metal or metalloid to those atoms.", "Electrons between the atoms, as in an electride, count as an atom's unless the density has a maximum there.", "The values leave out spin–orbit coupling.", "The remaining notes are on the crystal's structure and ground state.", "Without a U, r²SCAN can turn an insulating oxide or halide with moments into a metal.", "The magnetic orders were compared without spin–orbit coupling, which is strong on Pt, and can change which is lowest.", "r²SCAN can give a metal moments that are too large, or that the real one lacks, and can choose the wrong order."], "caution": "The crystal's structure or ground state is in some doubt; see the notes after the results.", "values": {"mean_charges_e": {"Ca": 1.61, "Mg": 1.76, "Pt": 1.95, "O": -1.15}, "mean_basin_volumes_Å3": {"Ca": 11.3, "Mg": 4.5, "Pt": 11.0, "O": 12.9}}, "structure": {"cell": {"a": 5.389, "b": 5.566, "c": 9.383, "beta": 125.02}, "sites": [["Ca", "4e", 0.262, 0.0571, 0.7483], ["Mg", "2a", 0, 0, 0], ["Pt", "2d", 0.5, 0, 0.5], ["O", "4e", 0.1639, 0.027, 0.2559], ["O", "4e", 0.2531, 0.6964, 0.0462], ["O", "4e", 0.3576, 0.2105, 0.0497]], "relaxed_in": "r²SCAN", "starting_structure": "a calculated one from the Alexandria database"}, "ground_state": {"method": "r²SCAN", "program": "our DFT code", "energy_above_hull_meV_per_atom": 51, "magnetic_order": "ferromagnetic"}, "notes_on_the_results": {"notes": ["The remaining notes are on the crystal's structure and ground state.", "By the formula's charges, its Pt has four 5d electrons, and in an octahedron spin–orbit coupling usually leaves such an ion with no moment (J = 0). So the real crystal may well have no moments on Pt, and no order of them. In our tests K₂OsBr₆ and Ba₂YIrO₆ kept their moments even with the coupling, though both are really non-magnetic (Warzanowski et al., doi:10.1103/PhysRevB.108.125120, 2023; and Hammerath et al., arXiv:1707.06027, 2017).", "Spin–orbit coupling takes the ground state's largest spin moment from 0.57 to 0.39 μB."]}, "run_times": {"this_property": ["Our DFT code, r²SCAN single point with Bader charges (20 atoms, 480 k-points, spin-polarised): 76 s on 16 vCPUs (AMD EPYC)."]}}